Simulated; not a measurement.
{"formula": "La2Ti3VO10", "space_group": "C222", "property": "orbital make-up of the electronic states", "method": {"name": "r²SCAN+U (U = 1.4 eV on Ti and 1 eV on V), with Löwdin's projections of the states", "program": "our DFT code", "known_error": "In our tests on eleven compounds of Cr to Ni, VASP's U, which acts on other orbitals than our DFT code's, gave the d states 1 to 9 points more of the valence edge, in one made the lowest empty state another band's, and moved the d states' centre up by up to 0.4 eV and the anion's p down by up to 0.6 in the five where those were compared, while another choice of orbitals often changes a share by 10 to 60% of itself."}, "notes": ["Our DFT code projects the states on free atoms' orbitals, made orthogonal by Löwdin's method, and our own script averages over energy, so counts and shares are approximate.", "A shell's centre is the mean energy of the middle 80% of its filled states, over all its element's atoms, and its marks are the means around their 10% and 90% points. Its count includes its share of the bonds, so a formally empty shell has one too.", "What a shell has below the lowest energy that is counted, as in the 2s bands of N, O and F, is left out, so its count can be short.", "Energies are from the Fermi level, and states are counted down to −12 eV. A shell may have gaps between its marks, so its centre is a mean and needn't be a level. Weight in a distant band can pull a mark far out, and the centre too.", "The U lowers the filled states of the shell that it acts on and raises the empty ones, so these figures depend on its size.", "Densities of states are of both spins, and are converged to about 5%, except beside narrow peaks and in dips. Those at the Fermi level are averaged over about 0.1 eV, so beside a steep edge they take in its tail.", "The rest of the states lies in shells that aren't named, such as most elements' outer s, or in no orbital, as between the atoms. Most metals' empty p shells aren't projected on, so their neighbours' counts and shares take in part of that weight.", "The d shell of La is wide enough to take in part of the neighbours' states, so its weight in the filled states and at the Fermi level can be too high.", "The f shell of La is empty in the free atom, so its count is mixed in from other states, and its weight in the filled states and at the Fermi level depends much on the projection.", "The remaining notes are on the crystal's structure and ground state.", "r²SCAN+U can choose the wrong magnetic order, or give one to a crystal that really has none.", "With a U, an order of the d orbitals can distort a crystal far more than it really does."], "caution": "The crystal's structure or ground state is in some doubt; see the notes after the results.", "values": {"filled_shells": {"La 5d": {"electrons_per_atom": 1.1, "centre_eV": -5.92, "lower_mark_eV": -7.3, "upper_mark_eV": -4.1}, "La 4f": {"electrons_per_atom": 0.2, "centre_eV": -4.85, "lower_mark_eV": -6.7, "upper_mark_eV": -3.3}, "Ti 3d": {"electrons_per_atom": 2.0, "centre_eV": -6.02, "lower_mark_eV": -7.4, "upper_mark_eV": -2.2}, "V 3d": {"electrons_per_atom": 3.3, "centre_eV": -2.88, "lower_mark_eV": -6.6, "upper_mark_eV": -0.6}, "O 2p": {"electrons_per_atom": 4.9, "centre_eV": -5.45, "lower_mark_eV": -7.2, "upper_mark_eV": -3.8}}, "states_at_the_fermi_level_per_eV_per_atom": 0.074, "mean_states_per_eV_per_atom_in_ranges_from_the_fermi_level": {"−1.5 to 0 eV": 0.1, "−0.3 to 0 eV": 0.1, "0 to 0.3 eV": 0.16, "0 to 1.5 eV": 0.64}, "shares_at_the_fermi_level_percent": {"Ti 3d": 76, "V 3d": 9, "O 2p": 9, "La 5d": 3, "La 4f": 3, "the rest": 1}, "states_at_the_fermi_level_per_eV_per_atom_of_its_element": {"La 5d": 0.016, "La 4f": 0.016, "Ti 3d": 0.3, "V 3d": 0.11, "O 2p": 0.01}}, "structure": {"cell": {"a": 5.569, "b": 24.585, "c": 5.551}, "sites": [["La", "8l", 0.2499, 0.1646, 0.7521], ["Ti", "4k", 0.25, 0.25, 0.2479], ["Ti", "8l", 0.243, 0.0858, 0.2506], ["V", "2a", 0, 0, 0], ["V", "2c", 0.5, 0, 0.5], ["O", "4g", 0, 0.0871, 0], ["O", "4g", 0, 0.2595, 0], ["O", "4g", 0, 0.3931, 0], ["O", "4h", 0, 0.099, 0.5], ["O", "4h", 0, 0.2624, 0.5], ["O", "4h", 0, 0.406, 0.5], ["O", "8l", 0.1965, 0.1726, 0.2391], ["O", "8l", 0.2431, 0.488, 0.2533]], "relaxed_in": "r²SCAN+U (U = 1.4 eV on Ti and 1 eV on V)", "starting_structure": "a calculated one from the Alexandria database"}, "ground_state": {"method": "r²SCAN+U", "program": "our DFT code", "energy_above_hull_meV_per_atom": 68, "magnetic_order": "ferromagnetic", "kind_of_order_is_decided_in_this_method": false}, "notes_on_the_results": {"notes": ["Within 1.5 eV of the Fermi level the density of states, per eV and atom and averaged over about 0.1 eV, is highest (1.08) at +1.25 eV. Within 1.5 eV of the Fermi level it is lowest (0.008) at −1.20 eV.", "The remaining notes are on the crystal's structure and ground state.", "The crystal's relaxation began in space group I-4m2 with 16 atoms in the primitive cell, and didn't keep that symmetry.", "The magnetic order is undecided, since an order that lay near or below parallel spins in rougher runs has no final run on this structure.", "The electrons with a U may settle in several states, and this is the lowest that a search found in this cell.", "The crystal comes out as a metal with its U, which suits insulators: a U favours moments, and an order of charges or orbitals that would open a gap can be missed."]}, "run_times": {"this_property": ["Our DFT code, r²SCAN+U single point with density of states (32 atoms, 7×7×7 k-mesh, 12×12×12 k-mesh for the density of states, spin-polarised): 11 min on 16 vCPUs (AMD EPYC)."]}}